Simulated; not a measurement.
{"formula": "Ba8RhAs3Cl4", "space_group": "R-3m", "property": "effective masses", "method": {"name": "r²SCAN+rVV10 without spin–orbit coupling or phonons, as the bare bands' conductivity masses, averaged over each edge's carriers at 300 K", "program": "The DFT code and BoltzTraP2 26.3.1"}, "notes": ["A carrier's mass is the harmonic mean over directions.", "The distance to the next band is the least at one k-point, among the states within 0.1 eV of the edge.", "The calculated cell is nearly 4 copies of a smaller one. That folds the bands, so the next band can be the same one, brought from another wavevector.", "The remaining notes are on the crystal's structure and ground state.", "In our tests on compounds of Rh, Ir, Pd, Pt or Au with oxygen or a halogen, the gap in r²SCAN+rVV10 was typically 30 to 50% narrower than HSE06's, which may itself be too wide."], "caution": "Some of these results are doubtful; see the notes after them.", "structure": {"cell": {"a": 9.305, "c": 22.434}, "sites": [["Ba", "6c", 0, 0, 0.2556], ["Ba", "18h", 0.1621, 0.8379, 0.075], ["Rh", "3a", 0, 0, 0], ["As", "9e", 0.5, 0, 0], ["Cl", "3b", 0, 0, 0.5], ["Cl", "9d", 0.5, 0, 0.5]], "relaxed_in": "r²SCAN+rVV10", "starting_structure": "a calculated one from the Alexandria database"}, "values": {"electron_mass_mₑ": 1.2, "electron_masses_by_direction_mₑ": {"in the ab plane": 1.3, "along c": 1.0}, "electron_density_of_states_mass_mₑ": 2.0, "effective_density_of_conduction_states_at_300_K_per_cm3": 7.1e+19, "distance_to_the_next_conduction_band_eV": 0.0, "hole_mass_mₑ": 4.3, "hole_masses_by_direction_mₑ": {"in the ab plane": 3.6, "along c": 7.3}, "hole_density_of_states_mass_mₑ": 11, "effective_density_of_valence_states_at_300_K_per_cm3": 8.9e+20, "distance_to_the_next_valence_band_eV": 0.0}, "ground_state": {"method": "r²SCAN+rVV10", "program": "dft", "energy_above_hull_meV_per_atom": 0, "magnetic_order": "none"}, "notes_on_the_results": {"notes": ["Two bands meet at the conduction bottom, to within 5 meV."], "on_the_method": {"known_error": "We have no test on bands as narrow as its holes', whose masses depend strongly on the functional, and whose real carriers often hop as small polarons."}}, "run_times": {"this_property": ["r²SCAN+rVV10 single point with band energies, 6 runs (16 atoms, 16 k-points): from 7 s (bands at 16 k-points) to 63 s (bands at 320 k-points) on 16 vCPUs, summing to 3.0 min.", "BoltzTraP2, band interpolation and Boltzmann transport (16 atoms, 14 bands, 404 irreducible k-points): 7 s on 4 vCPUs (AMD EPYC).", "Together these used 49 vCPU-minutes."]}}